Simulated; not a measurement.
{"formula": "HfTi2S6", "space_group": "P-31m", "property": "lattice thermal conductivity", "of": {"temperature_K": 600}, "method": {"name": "the phonons' Boltzmann equation with three-phonon, four-phonon and isotope scattering, and wave-like tunnelling between branches, on forces from r²SCAN+rVV10", "program": "The DFT code, phono3py 4.13 and FourPhonon 1.3, with our own scripts for the force constants", "known_error": "In our tests near 300 K, some in PBEsol, crystals that were too anharmonic for this method or had imaginary modes came out at 0.3 to 4 times the measured value."}, "notes": ["Hf and Ti are ordered here on sites with like surroundings, over which a real sample may mix them at random. The conductivity is the ordered model's. Scattering by disorder is left out, so the disordered alloy's may be several times lower, above all where it mixes unlike masses.", "Wavevectors q are in the reciprocal axes of the conventional cell.", "The values leave out spin–orbit coupling."], "caution": "Some of these results are doubtful; see the notes after them.", "values": {"conductivity_W_per_m_K": null}, "structure": {"cell": {"a": 6.043, "c": 5.788}, "sites": [["Hf", "1a", 0, 0, 0], ["Ti", "2c", "1/3", "2/3", 0], ["S", "6k", 0.3446, 0, 0.2445]], "relaxed_in": "r²SCAN+rVV10", "starting_structure": "a calculated one from the Alexandria database"}, "ground_state": {"method": "r²SCAN+rVV10", "program": "dft", "energy_above_hull_meV_per_atom": 14, "magnetic_order": "none"}, "notes_on_the_results": {"notes": ["The conductivity isn't settled, since at 600 K the calculated widths of its phonons are on average 13.8% of their frequencies, and we trust this perturbation theory only up to 8%. The fitted force constants give no imaginary phonon.", "The solution itself came to 2.21 W/(m K), as a mean over directions. That and the figures below may be far off, and count as no values. In our tests, crystals that were too anharmonic mostly came out at 0.4 to 0.9 times their measured conductivities, but CuI at 4 times. The force constants were fitted to the forces in 100 randomly displaced supercells, with Born charges found by perturbation theory with r²SCAN.", "By direction, the solution came to 2.81 W/(m K) in the plane of a and b, and 1.00 along c. Across weak bonds the value is the least sure: in three layered crystals, other random supercells moved it by 11 to 24%, and the ratio of the best direction to the worst by up to 37%.", "The heat capacity is 1.98 MJ/(m³ K). In displacements as large as classical thermal motion's, the cubic forces are 24% of the harmonic ones. The strongest bonds set that figure, which says little of a loosely held atom. Over all the modes, most of which carry little heat, the phonons' widths are on average 13.8% of their frequencies. Four-phonon collisions make 19% of the scattering of those that carry the heat.", "Half of the heat is carried by phonons below 36 cm⁻¹, and nine tenths below 107, in a spectrum that reaches 384. Half is carried by free paths of over 47 nm, in modes that hold 0.35% of the heat capacity. Half is carried by phonons that are faster than 2.9 km/s, and half by those that live longer than 14 ps. These medians follow whichever modes still carry the heat, so more scattering can raise them. Those figures are of the mean over directions. In the worst one, half of the heat is carried by modes that hold 0.05% of the heat capacity, and the carriers' velocities have a median component that way of 2.0 km/s, and their lifetimes a median of 48 ps. In the best, those are 0.22%, 2.7 km/s and 14 ps.", "By frequency, in steps of 25 cm⁻¹ from zero, the shares of the heat are 28, 44, 15, 3, 1, 2, 1, 1 and 1%, with 4% above 225. By branch, counted from the lowest at each wavevector, the first 6 carry 31, 23, 33, 0, 3 and 2%, and the other 21 together 8%.", "These are the 8 modes with the largest shares of the heat on this mesh of 1,331 wavevectors, each with its number of equivalent wavevectors, its frequency, speed and lifetime, and their joint share: branch 3 at q = (1/11, 0, 1/11), ×12, 36 cm⁻¹, 5.6 km/s, 17 ps, 9.3%; branch 3 at q = (1/11, 0, 0), ×6, 35 cm⁻¹, 5.8 km/s, 20 ps, 6.8%; branch 1 at q = (1/11, 0, 1/11), ×12, 18 cm⁻¹, 2.4 km/s, 55 ps, 5.7%; branch 2 at q = (1/11, 0, 1/11), ×12, 23 cm⁻¹, 3.4 km/s, 27 ps, 5.4%; branch 3 at q = (1/11, 0, 2/11), ×12, 39 cm⁻¹, 4.6 km/s, 14 ps, 4.1%; branch 2 at q = (1/11, 0, 0), ×6, 22 cm⁻¹, 3.5 km/s, 30 ps, 3.8%; branch 1 at q = (1/11, 0, 0), ×6, 10 cm⁻¹, 1.8 km/s, 100 ps, 3.3%; branch 3 at q = (0, 0, 1/11), ×2, 16 cm⁻¹, 3.0 km/s, 75 ps, 2.2%. The modes nearest Γ also stand for the longer waves that the mesh misses, so their shares, and those of the lowest frequencies, depend on the mesh. The four-phonon rates are sampled at random, so the lifetime and share of a mode that is scattered mostly that way can be far off.", "It would be 26% higher without four-phonon scattering, the same with one isotope of each element, and the same by relaxation times. Tunnelling between modes gives 17% of it, or 0.38 W/(m K), which is left out of the shares of the heat above. Our own correction for the longest sound waves, which phono3py's mesh samples poorly, gives 13% of the conductivity. In grains of 100 nm, whose walls scatter every phonon, it is 1.58 W/(m K), or 71% as much. That includes 0.38 W/(m K) of tunnelling, which was calculated again with the walls' scattering added to the modes' widths. Of the heat in those grains, tunnelling aside, half is carried below 41 cm⁻¹ and nine tenths below 175, and the lowest three branches carry 80%. With tunnelling, the conductivity within such a grain is 2.05 W/(m K) along a, 2.05 along b and 0.64 along c. Tunnelling isn't calculated again for the mean values without four-phonon scattering and with one isotope of each element, but is held at 0.38 W/(m K).", "By the fitted force constants, the lowest optical mode at Γ is 72 cm⁻¹, moving the atoms mostly along c, with 50% of its kinetic energy on Hf, 30% on Ti and 21% on S; and the lowest mode of the waves that double the cell, at A, is 30 cm⁻¹, moving the atoms mostly perpendicular to c, with 42% of its kinetic energy on Hf, 37% on S and 22% on Ti. Under 40 cm⁻¹ the fit can be off by tens of cm⁻¹, and can hide a weak instability. A mode can be low because its atoms are heavy, so these shares needn't show which atom is held most loosely.", "At 600 K its phonons are strongly damped. Heat then also shifts their frequencies, which is left out, and can change the value by a third or more.", "A separate calculation of its harmonic spectrum, by frozen waves, found no imaginary mode at its own wavevectors.", "The remaining notes are on the crystal's structure and ground state.", "At its size, the gap in r²SCAN+rVV10 is typically 20 to 40% too narrow, by our tests, and can be under half the real one."]}, "run_times": {"this_property": ["Drawing of randomly displaced supercells: 1 s on 4 vCPUs (AMD EPYC).", "r²SCAN+rVV10 single point, 82 runs: from 7 s (36 atoms, 2×2×2 k-mesh) to 22 s (45 atoms, 9 k-points) on 16 vCPUs, summing to 16 min.", "r²SCAN+rVV10 single point, 22 runs: from 13 s (36 atoms, 6 k-points) to 21 s (27 atoms, 12 k-points) on 4 vCPUs (AMD EPYC), summing to 6.3 min.", "r²SCAN DFPT permittivity and Born charges with their ground state (9 atoms, 150 k-points, 8×8×8 k-mesh for the density and further k-points of its own for the field's response): 58 s on 16 vCPUs (AMD EPYC).", "phono3py and FourPhonon, phonon Boltzmann transport with three-phonon scattering and randomly sampled four-phonon processes, after a fit of force constants to given forces (9 atoms, 1,331 three-phonon q-points): 4.3 min on 16 vCPUs (AMD EPYC).", "Together these used 6.1 vCPU-hours."]}}